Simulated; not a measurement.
{"formula": "WCoRh2", "space_group": "Amm2", "property": "plasma frequency and Fermi velocity", "method": {"name": "r²SCAN", "program": "The DFT code and BoltzTraP2 26.3.1", "known_error": "In our tests on 28 metals, its plasma frequencies missed the measured ones by 13% in the median and were mostly too high, most of all in the magnets Fe and FeSn, at 1.7 and 2.6 times the measured."}, "notes": ["BoltzTraP2 interpolated the bands from 416 irreducible k-points. The sums over the Fermi surface are at 300 K, without spin–orbit coupling. The plasma frequency is Drude's, unscreened. All electrons are taken to have one mean free path λ, which isn't calculated. Correlations that make electrons heavier are left out.", "These are the figures of the magnetic order that is given, and can change much with that order.", "The remaining notes are on the crystal's structure and ground state.", "r²SCAN puts the magnetic metals Cr, Fe and Co too low in energy beside many of their compounds, so one that has been made can seem unstable, most of all where that element is among its competing phases.", "r²SCAN can give a metal moments that are too large, or that the real one lacks, and can choose the wrong order."], "structure": {"cell": {"a": 4.294, "b": 5.381, "c": 9.287}, "sites": [["W", "2a", 0, 0, 0], ["W", "2b", 0.5, 0, 0.3309], ["Co", "4d", 0, 0.2467, 0.2481], ["Rh", "2a", 0, 0, 0.4968], ["Rh", "2b", 0.5, 0, 0.834], ["Rh", "4e", 0.5, 0.2492, 0.0895]], "relaxed_in": "r²SCAN", "starting_structure": "a calculated one from the Open Quantum Materials Database"}, "values": {"plasma_frequency_eV": 3.01, "rms_fermi_velocity_1e5_m_per_s": 3.22, "resistivity_times_mean_free_path_1e-16_ohm_m2": 19.3, "lowest_plasma_frequency_eV": 2.55, "highest_plasma_frequency_eV": 3.5, "resistivity_times_mean_free_path_along_best_axis_1e-16_ohm_m2": 12.9, "resistivity_times_mean_free_path_along_worst_axis_1e-16_ohm_m2": 25.8}, "ground_state": {"method": "r²SCAN", "program": "dft", "energy_above_hull_meV_per_atom": 49, "magnetic_order": "antiferromagnetic"}, "notes_on_the_results": {"notes": ["The plasma frequency is 3.50 eV along b, 2.93 along c and 2.55 along a, with a root mean square of 3.01. On their own k-mesh, these sums have 0.45 states per eV and atom at the Fermi level.", "The resistivity times λ is 12.9 × 10⁻¹⁶ Ω m² along b, 25.3 along c and 25.8 along a, with a harmonic mean of 19.3."]}, "run_times": {"this_property": ["r²SCAN single point with band energies, 6 runs (16 atoms, 432 k-points, spin-polarised): from 34 s (bands at 175 k-points) to 8.2 min (bands at 320 k-points) on 16 vCPUs, summing to 19 min.", "BoltzTraP2, band interpolation and Boltzmann transport, 3 runs (16 atoms, 20 bands): from 4 s (72 irreducible k-points) to 5 s (416 irreducible k-points) on 4 vCPUs (Intel Xeon), summing to 13 s.", "Together these used 5.1 vCPU-hours."]}}